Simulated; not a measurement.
{"formula": "Ta2MoCo9", "space_group": "P4/mmm", "property": "electric field gradients and quadrupole couplings", "method": {"name": "r²SCAN", "program": "dft", "known_error": "In our tests on 74 crystals, none a known magnet or with a U, 83 quadrupole couplings lay typically 10% from the measured ones, but small ones can be far off, and in four salts with nearly degenerate d orbitals Fe's Mössbauer splittings were mostly 1.6 to 3 times too large."}, "notes": ["The gradients are for atoms at rest. Vzz is the tensor's principal value of largest size. A coupling is the size of eQVzz/h, for the isotope's tabulated quadrupole moment Q (Stone, IAEA, INDC(NDS)-0833, 2021). A site's number counts its element's sites in the structure's order.", "Spin–orbit coupling is left out, which can move the gradients at and beside Ta. In our tests it moved some heavy elements' by next to nothing, and Bi's in Bi₂Se₃ by over half.", "The gradients are those of the magnetic state, whose order, uneven filling of the orbitals or slight distortion can give a site a gradient or an asymmetry that the structure's symmetry forbids. Where it makes a site's atoms differ, the largest is given. An NQR line leaves out the hyperfine field of that order, which would split it.", "The remaining notes are on the crystal's structure and ground state.", "r²SCAN puts the magnetic metals Cr, Fe and Co too low in energy beside many of their compounds, so one that has been made can seem unstable, most of all where that element is among its competing phases.", "r²SCAN can give a metal moments that are too large, or that the real one lacks, and can choose the wrong order."], "caution": "Some of these results are doubtful; see the notes after them.", "values": {"sites": {"Ta": {"Vzz_1e21_V_per_m2": null}, "Mo": {"Vzz_1e21_V_per_m2": null}, "Co1": {"Vzz_1e21_V_per_m2": -1.32, "asymmetry": 0.0, "Vzz_axis": "along c", "isotope": "59Co", "quadrupole_coupling_size_MHz": 13.5, "highest_NQR_line_MHz": 2.88}, "Co2": {"Vzz_1e21_V_per_m2": -1.9, "asymmetry": 0.02, "Vzz_axis": "at right angles to c", "isotope": "59Co", "quadrupole_coupling_size_MHz": 19.3, "highest_NQR_line_MHz": 4.14}, "Co3": {"Vzz_1e21_V_per_m2": -1.75, "asymmetry": 0.0, "Vzz_axis": "along c", "isotope": "59Co", "quadrupole_coupling_size_MHz": 17.8, "highest_NQR_line_MHz": 3.82}, "Co4": {"Vzz_1e21_V_per_m2": -1.27, "asymmetry": 0.06, "Vzz_axis": "at right angles to c", "isotope": "59Co", "quadrupole_coupling_size_MHz": 12.9, "highest_NQR_line_MHz": 2.76}}}, "structure": {"cell": {"a": 3.6, "c": 10.785}, "sites": [["Ta", "2g", 0, 0, 0.3325], ["Mo", "1a", 0, 0, 0], ["Co", "1c", 0.5, 0.5, 0], ["Co", "2e", 0, 0.5, 0.5], ["Co", "2h", 0.5, 0.5, 0.3307], ["Co", "4i", 0, 0.5, 0.161]], "relaxed_in": "r²SCAN", "starting_structure": "a calculated one from the Alexandria database"}, "ground_state": {"method": "r²SCAN", "program": "dft", "energy_above_hull_meV_per_atom": 80, "magnetic_order": "ferromagnetic", "kind_of_order_is_decided_in_this_method": false}, "notes_on_the_results": {"notes": ["In 10²¹ V/m², Vzz comes out as +0.26 (asymmetry 0.00) at Ta and +0.18 (asymmetry 0.00) at Mo. That isn't given as a value, since it changes much with the k-points.", "By Löwdin's projections, Co1's d orbitals hold 7.86 electrons, and dxy + dx²−y² − (dxz + dyz)/2 − dz² is −0.06, with z along the axis of Vzz; Co2's d orbitals hold 7.89 electrons, and dxy + dx²−y² − (dxz + dyz)/2 − dz² is −0.04, with z along the axis of Vzz; Co3's d orbitals hold 7.89 electrons, and dxy + dx²−y² − (dxz + dyz)/2 − dz² is −0.02, with z along the axis of Vzz. These counts move charge from anions to cations, so they compare only between sites with like neighbours, and to about 0.03 electron. A positive imbalance makes Vzz more positive, but uneven p orbitals, which aren't counted, often outweigh it.", "The remaining notes are on the crystal's structure and ground state.", "The magnetic order is undecided, since the lowest states are too close to rank with confidence."]}, "run_times": {"this_property": ["r²SCAN single point with electric field gradients, 2 runs (12 atoms, spin-polarised): 32 s (588 k-points) and 57 s (1,296 k-points) on 16 vCPUs (AMD EPYC).", "r²SCAN single point (12 atoms, 784 k-points, spin-polarised): 56 s on 16 vCPUs (AMD EPYC).", "Together these used 39 vCPU-minutes."]}}